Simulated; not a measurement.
{"material": "amorphous HfSiO₄", "defect": "interstitial Ru", "method": "These results are calculated by density functional theory, in the hybrid HSE06 unless a key names another functional. The film is modelled by 6 periodic cells, with no surface, which were chosen from 8 for a low energy, a wide gap and few dangling bonds. First the learned potential PET-MAD-S 1.6 quenched them from the melt at about 70 K/ps, with springs to keep hot anions from pairing. r²SCAN then aged each by keeping whichever of over 100 local disturbances lowered it, and r²SCAN+rVV10 relaxed it to zero stress. Plain r²SCAN then relaxed its atoms once more. Each site is a random hollow of a cell. The film only relaxes about the defect, and isn't melted or annealed with it, so an impurity that was there during growth may be bonded otherwise. The search can move the defect by a bond or more, and to another place at each charge. Our plane-wave PAW DFT code relaxed each charge at fixed volume and spin, first in r²SCAN (500 eV) from distorted starts and from the neighbouring charges' structures, and then in HSE06 (450 eV) from the best of those, at Γ. Spin–orbit coupling and zero-point motion are left out. Charged cells have Kumagai and Oba's correction, and vertical levels that of Gake et al., both in our own code, with the film's dielectric constants from perturbation theory in r²SCAN, at Γ in one to three of its cells.", "known_error": "In our tests, mostly on vacancies, H and main-group guests in oxides and nitrides, a site's thermodynamic level in HSE06 moved by 0.05 eV in VASP at the same structures (root mean square), by 0.2 in a cell four times as large, and by 0.2 with 60% more starts, which moved a mean of six sites by 0.1. Most hardly moved, and a few by 1 eV or more. Those starts moved HSE06's vertical levels by 0.4 eV, and formation energies in both HSE06 and r²SCAN by 0.2, apart from two sites in Si₃N₄. Where we compared them, HSE06's gaps of such cells lay from about 1.5 eV under measured ones (SiO₂ and AlN) to about 1 over (Nb₂O₅), so whether a level near an edge is in a real film's gap isn't settled.", "check_against_measurements": "In HSE06, eleven vertical levels in amorphous oxides were 0.9 eV from measured absorption, photoemission and detrapping energies (root mean square), which misses our bar of 0.6, though an absorption also has the attraction that these leave out. The error in a change was 1.2 eV, against 2.1 for predicting none. HSE06's thermodynamic levels in two silicate glasses failed against redox potentials in melts: under 80% of pairs were in order, and changes were worse than predicting none. A melt compensates each charge and these cells don't, and the errors follow the defect's charge, by about 1 eV for each unit.", "definitions": "A level is the Fermi level at which two relaxed charges are equal in energy, whatever barrier lies between them. A vertical level keeps the atoms of its first charge, and has no attraction between electron and hole. Each method's edges are its own highest filled and lowest empty levels of the same cell with nothing added. They can be tail states, and they and the film's own traps can lie on the miscoordinated atoms that a fast quench leaves. U is the level at which a charge gains an electron less that at which it loses one. It is given only at sites where every carrier is on or beside the defect, and the spin on the Ru changes in both steps with no bond between anions made or broken, so its mean needn't be the difference of the mean levels. A carrier counts as spread if under about half of it lies in a sphere of 15 atoms' volume. So small a cell can't hold a shallow, hydrogen-like state. A state with no unpaired electron is spin-restricted. Each method has its own state of each charge, which is the lowest that it found, except that one with a spread carrier has to be 0.7 eV lower to count, and one with a carrier trapped elsewhere 0.5 eV. Charges that weren't tried can be lower, as the film itself can trap further carriers. A bond is any contact within 0.45 Å of the covalent radii's sum that no third atom bridges at over 80°. Formation energies have the Fermi level at the method's own valence edge, and exchange atoms with hcp Ru. They leave out what the glass itself gained, where undoing the defect shows a gain. If the Ru held all the change, its formal valence would be the charge. An atom's spin or share is that in its Voronoi cell.", "charges_tried": ["+3", "+2", "+1", "0"], "charges_left_out_as_too_large_for_the_cell": ["+6", "+5", "+4"], "site": "3 of 6", "place_angstrom": [5.52, 3.36, 2.53], "the_host_cells_atoms_by_number_of_bonds_in_r2scan": {"Hf": {"5": 3, "6": 9, "7": 6}, "O": {"2": 35, "3": 35, "4": 2}, "Si": {"4": 18}}, "structure_before_relaxing_made_from_the_r2scan_host": {"lattice_angstrom": [[11.518, -0.113, 0.34], [-0.113, 11.461, 0.199], [0.34, 0.199, 11.289]], "positions_angstrom": {"Hf1": [7.66, 9.2, 2.18], "Hf2": [6.88, 6.23, 3.73], "Hf3": [9.66, 10.24, 7.6], "Hf4": [7.88, 3.55, 4.8], "Hf5": [10.28, 5.76, 9.98], "Hf6": [1.87, 8.16, 2.47], "Hf7": [10.61, 1.58, 5.61], "Hf8": [9.3, 8.92, 10.45], "Hf9": [7.27, 6.75, 11.38], "Hf10": [7.3, 0.22, 5.04], "Hf11": [2.53, 3.62, 5.85], "Hf12": [1.2, 1.51, 1.29], "Hf13": [2.42, 6.29, 8.42], "Hf14": [11.29, 7.45, 7.28], "Hf15": [5.84, 5.38, 6.86], "Hf16": [1.48, 0.86, 7.5], "Hf17": [9.59, 0.59, 2.69], "Hf18": [4.98, 1.98, 6.75], "O19": [6.54, 9.59, 6.0], "O20": [5.34, 0.03, 6.17], "O21": [5.98, 5.49, 8.83], "O22": [7.21, 1.67, 10.68], "O23": [5.86, 9.75, 2.57], "O24": [10.62, 7.07, 11.47], "O25": [10.53, 7.1, 2.91], "O26": [0.44, 6.56, 8.76], "O27": [6.72, 6.99, 5.91], "O28": [11.37, 9.42, 6.47], "O29": [9.76, 3.47, 5.84], "O30": [6.53, 2.09, 5.36], "O31": [7.47, 4.14, 2.76], "O32": [2.27, 10.68, 8.38], "O33": [4.5, 3.94, 6.6], "O34": [4.78, 9.69, 8.24], "O35": [9.92, 5.5, 7.9], "O36": [4.1, 11.14, 3.84], "O37": [10.92, 6.75, 5.5], "O38": [9.6, 9.0, 1.24], "O39": [0.94, 3.48, 1.36], "O40": [8.79, 10.44, 9.35], "O41": [4.07, 6.64, 6.83], "O42": [8.59, 7.06, 9.86], "O43": [3.47, 5.2, 9.66], "O44": [3.64, 10.18, 10.57], "O45": [4.86, 0.98, 9.79], "O46": [3.94, 9.11, 5.83], "O47": [4.98, 6.28, 3.23], "O48": [0.95, 9.36, 3.75], "O49": [2.9, 8.11, 9.14], "O50": [2.88, 7.24, 4.4], "O51": [5.47, 6.03, 11.29], "O52": [6.28, 4.71, 4.91], "O53": [9.72, 2.86, 8.24], "O54": [4.51, 0.02, 1.01], "O55": [0.67, 8.42, 0.95], "O56": [7.76, 8.18, 4.07], "O57": [0.88, 2.35, 5.79], "O58": [3.36, 9.27, 2.07], "O59": [7.47, 6.99, 1.95], "O60": [11.11, 0.34, 1.5], "O61": [1.78, 7.71, 6.72], "O62": [3.01, 4.6, 4.2], "O63": [3.63, 1.87, 4.95], "O64": [3.06, 2.02, 7.4], "O65": [8.87, 5.54, 4.36], "O66": [5.37, 3.51, 10.48], "O67": [1.83, 4.95, 7.04], "O68": [8.08, 4.77, 0.2], "O69": [8.18, 10.69, 3.71], "O70": [2.5, 6.3, 2.16], "O71": [0.56, 1.94, 8.87], "O72": [9.82, 1.42, 10.4], "O73": [8.67, 0.18, 6.36], "O74": [10.49, 8.63, 8.75], "O75": [10.81, 3.91, 10.33], "O76": [2.63, 1.03, 11.13], "O77": [8.84, 8.62, 6.59], "O78": [10.95, 2.26, 3.45], "O79": [10.83, 11.32, 4.65], "O80": [7.52, 8.84, 11.43], "O81": [8.19, 11.25, 1.25], "O82": [11.07, 0.33, 7.19], "O83": [8.67, 1.66, 4.22], "O84": [1.79, 11.28, 5.4], "O85": [9.98, 4.26, 1.9], "O86": [8.54, 2.22, 1.32], "O87": [6.26, 2.34, 8.23], "O88": [11.47, 4.84, 3.86], "O89": [7.74, 4.32, 6.9], "O90": [2.12, 1.01, 2.9], "Si91": [3.19, 7.68, 5.93], "Si92": [7.57, 8.34, 5.68], "Si93": [10.4, 6.05, 4.17], "Si94": [11.27, 3.71, 2.73], "Si95": [9.3, 4.13, 7.3], "Si96": [10.69, 7.78, 1.45], "Si97": [8.47, 3.89, 1.51], "Si98": [5.95, 2.17, 9.79], "Si99": [3.33, 9.64, 9.08], "Si100": [4.42, 10.41, 2.42], "Si101": [5.05, 9.92, 6.68], "Si102": [5.02, 5.05, 10.07], "Si103": [3.41, 5.94, 3.43], "Si104": [0.46, 10.37, 4.87], "Si105": [4.0, 0.22, 10.91], "Si106": [8.57, 1.3, 11.39], "Si107": [2.99, 0.63, 4.18], "Si108": [10.66, 2.5, 9.55], "Ru109": [5.52, 3.36, 2.53]}}, "gap_in_hse06_ev": 6.04, "gap_in_r2scan_ev": 4.88, "levels": [{"charges": "+3/+2", "above_valence_edge_in_hse06_ev": 1.64, "below_conduction_edge_in_hse06_ev": 4.39, "above_valence_edge_in_r2scan_ev": 0.98}, {"charges": "+2/+1", "above_valence_edge_in_hse06_ev": 3.22, "below_conduction_edge_in_hse06_ev": 2.82, "above_valence_edge_in_r2scan_ev": 2.34}, {"charges": "+1/0", "above_valence_edge_in_hse06_ev": 4.07, "below_conduction_edge_in_hse06_ev": 1.97, "above_valence_edge_in_r2scan_ev": 3.18}], "vertical_levels": [{"from_charge": "+3", "to_charge": "+2", "above_valence_edge_in_hse06_ev": 2.71, "below_conduction_edge_in_hse06_ev": 3.33}, {"from_charge": "+2", "to_charge": "+3", "above_valence_edge_in_hse06_ev": 0.61, "below_conduction_edge_in_hse06_ev": 5.43}, {"from_charge": "+2", "to_charge": "+1", "above_valence_edge_in_hse06_ev": 4.53, "below_conduction_edge_in_hse06_ev": 1.5}, {"from_charge": "+1", "to_charge": "+2", "above_valence_edge_in_hse06_ev": 1.58, "below_conduction_edge_in_hse06_ev": 4.46}, {"from_charge": "+1", "to_charge": "0", "above_valence_edge_in_hse06_ev": 5.73, "below_conduction_edge_in_hse06_ev": 0.31}, {"from_charge": "0", "to_charge": "+1", "above_valence_edge_in_hse06_ev": 2.64, "below_conduction_edge_in_hse06_ev": 3.4}], "u_by_charge_in_hse06_ev": {"+2": 1.57, "+1": 0.85}, "states_in_hse06": [{"charge": "+3", "unpaired_electrons": 1, "carriers": "on or beside the defect", "lowest_of_the_charges_tried_at_fermi_levels": "below 1.64 eV", "formation_energy_in_r2scan_ev": -2.06, "correction_included_in_hse06_ev": 2.45, "bonds_of_the_added_Ru": "O at 1.96, O at 1.97, O at 2.01, O at 2.02, O at 2.04 Å", "atoms_with_most_spin": [{"atom": "Ru109", "spin": 0.82}], "other_minima": [{"uncorrected_energy_over_this_in_hse06_ev": 0.27, "unpaired_electrons": 3}, {"uncorrected_energy_over_this_in_hse06_ev": 1.06, "unpaired_electrons": 5}], "unpaired_electrons_tried_in_either_method": [1, 3, 5], "starts": {"HSE06": 3, "r²SCAN": 16}, "largest_force_ev_per_angstrom": 0.048, "relaxed_positions_of_atoms_that_moved_over_0.15_angstrom": {"Hf11": [2.41, 3.54, 5.96], "Hf12": [1.21, 1.51, 1.1], "Hf18": [5.0, 1.83, 7.14], "O22": [7.14, 1.62, 10.81], "O30": [6.38, 2.15, 5.37], "O33": [4.6, 3.78, 6.46], "O45": [4.87, 1.07, 9.6], "O54": [4.49, 0.11, 0.88], "O62": [3.31, 4.51, 4.2], "O63": [3.51, 1.89, 4.79], "O76": [2.64, 1.09, 10.91], "O87": [6.38, 2.51, 8.34], "O90": [2.11, 0.96, 2.72], "Si105": [4.01, 0.28, 10.77], "Si107": [2.94, 0.57, 4.01], "Ru109": [4.9, 3.32, 4.57]}}, {"charge": "+2", "unpaired_electrons": 0, "carriers": "on or beside the defect", "lowest_of_the_charges_tried_at_fermi_levels": "above 1.64 eV and below 3.22 eV", "formation_energy_in_r2scan_ev": -1.08, "correction_included_in_hse06_ev": 1.26, "bonds_of_the_added_Ru": "O at 2.01, O at 2.03, O at 2.06, O at 2.08, O at 2.12 Å", "other_minima": [{"uncorrected_energy_over_this_in_hse06_ev": 0.43, "unpaired_electrons": 4}, {"uncorrected_energy_over_this_in_hse06_ev": 0.88, "unpaired_electrons": 2}], "unpaired_electrons_tried_in_either_method": [0, 2, 4], "starts": {"HSE06": 3, "r²SCAN": 20}, "largest_force_ev_per_angstrom": 0.047, "relaxed_positions_of_atoms_that_moved_over_0.15_angstrom": {"Hf12": [1.18, 1.49, 1.08], "Hf18": [5.06, 1.91, 7.07], "O22": [7.14, 1.63, 10.82], "O23": [5.84, 9.82, 2.43], "O33": [4.61, 3.86, 6.53], "O45": [4.87, 1.07, 9.63], "O54": [4.45, 0.1, 0.9], "O60": [11.02, 0.44, 1.41], "O62": [3.25, 4.54, 4.21], "O63": [3.32, 1.93, 4.64], "O76": [2.61, 1.08, 10.89], "O87": [6.4, 2.5, 8.36], "O90": [2.01, 0.75, 2.64], "Si105": [3.99, 0.28, 10.77], "Si107": [2.86, 0.55, 3.98], "Ru109": [4.87, 3.29, 4.62]}}, {"charge": "+1", "unpaired_electrons": 3, "carriers": "on or beside the defect", "lowest_of_the_charges_tried_at_fermi_levels": "above 3.22 eV and below 4.07 eV", "formation_energy_in_r2scan_ev": 1.26, "correction_included_in_hse06_ev": 0.44, "bonds_of_the_added_Ru": "O at 2.32, O at 2.34, O at 2.47, O at 2.52, O at 2.54 Å", "atoms_with_most_spin": [{"atom": "Ru109", "spin": 2.75}], "unpaired_electrons_tried_in_either_method": [1, 3, 5], "starts": {"HSE06": 1, "r²SCAN": 15}, "largest_force_ev_per_angstrom": 0.027, "relaxed_positions_of_atoms_that_moved_over_0.15_angstrom": {"O62": [3.2, 4.52, 4.17], "Ru109": [5.22, 3.09, 3.57]}}, {"charge": "0", "unpaired_electrons": 2, "carriers": "on or beside the defect", "lowest_of_the_charges_tried_at_fermi_levels": "above 4.07 eV", "formation_energy_in_r2scan_ev": 4.44, "bonds_of_the_added_Ru": "O at 2.19, O at 2.28, O at 2.29 Å", "atoms_with_most_spin": [{"atom": "Ru109", "spin": 1.94}], "other_minima": [{"uncorrected_energy_over_this_in_hse06_ev": 0.13, "unpaired_electrons": 2}, {"uncorrected_energy_over_this_in_hse06_ev": 0.58, "unpaired_electrons": 4}], "unpaired_electrons_tried_in_either_method": [0, 2, 4], "starts": {"HSE06": 3, "r²SCAN": 16}, "largest_force_ev_per_angstrom": 0.02, "relaxed_positions_of_atoms_that_moved_over_0.15_angstrom": {"Hf9": [7.29, 6.71, 11.55], "O31": [7.48, 3.98, 2.69], "O47": [4.9, 6.43, 3.37], "O59": [7.75, 7.1, 2.0], "Ru109": [5.5, 4.81, 1.89]}}]}